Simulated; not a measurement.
{"formula": "Mg6PdIn5", "space_group": "Cmmm", "property": "plasma frequency and Fermi velocity", "method": {"name": "r²SCAN", "program": "The DFT code and BoltzTraP2 26.3.1", "known_error": "In our tests on 28 metals, its plasma frequencies missed the measured ones by 13% in the median and were mostly too high, most of all in the magnets Fe and FeSn, at 1.7 and 2.6 times the measured."}, "notes": ["BoltzTraP2 interpolated the bands from 7110 irreducible k-points. The sums over the Fermi surface are at 300 K, without spin–orbit coupling. The plasma frequency is Drude's, unscreened. All electrons are taken to have one mean free path λ, which isn't calculated. Correlations that make electrons heavier are left out."], "values": {"plasma_frequency_eV": 6.89, "rms_fermi_velocity_1e5_m_per_s": 10.4, "resistivity_times_mean_free_path_1e-16_ohm_m2": 11.7, "lowest_plasma_frequency_eV": 6.3, "highest_plasma_frequency_eV": 7.48, "resistivity_times_mean_free_path_along_best_axis_1e-16_ohm_m2": 10.4, "resistivity_times_mean_free_path_along_worst_axis_1e-16_ohm_m2": 13.5}, "structure": {"cell": {"a": 4.461, "b": 13.32, "c": 8.586}, "sites": [["Mg", "4k", 0, 0, 0.2393], ["Mg", "8n", 0, 0.3381, 0.2309], ["Pd", "2b", 0.5, 0, 0], ["In", "2c", 0.5, 0, 0.5], ["In", "4i", 0, 0.1547, 0], ["In", "4j", 0, 0.1693, 0.5]], "relaxed_in": "r²SCAN", "starting_structure": "a calculated one from the Alexandria database"}, "ground_state": {"method": "r²SCAN", "program": "dft", "energy_above_hull_meV_per_atom": 30, "magnetic_order": "none"}, "notes_on_the_results": {"notes": ["The plasma frequency is 7.48 eV along a, 6.83 along c and 6.30 along b, with a root mean square of 6.89. On their own k-mesh, these sums have 0.36 states per eV and atom at the Fermi level.", "The resistivity times λ is 10.4 × 10⁻¹⁶ Ω m² along a, 11.6 along c and 13.5 along b, with a harmonic mean of 11.7."]}, "run_times": {"this_property": ["r²SCAN single point with band energies, 15 runs (12 atoms, 162 k-points): from 11 s (bands at 66 k-points) to 49 s (bands at 1,777 k-points) on 16 vCPUs (AMD EPYC), summing to 7.2 min.", "BoltzTraP2, band interpolation and Boltzmann transport, 5 runs (12 atoms): from 11 s (8 bands, 66 irreducible k-points) to 49 s (9 bands, 2,568 irreducible k-points) on 4 vCPUs (AMD EPYC), summing to 1.9 min.", "BoltzTraP2, band interpolation and Boltzmann transport (12 atoms, 9 bands, 7,110 irreducible k-points): 3.0 min on 32 vCPUs (AMD EPYC).", "Together these used 3.7 vCPU-hours."]}}